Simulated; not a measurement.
{"formula": "LaMgPd4Zn2", "space_group": "R-3m", "property": "optical response and colour of a metal", "method": {"name": "r²SCAN", "program": "dft", "known_error": "In our tests on 21 metals, its reflectance near 633 nm missed the measured one by 4 percentage points in the median, but by 19 to 28 in copper, TiN and AuAl₂, and in an earlier test by 38 in VN."}, "notes": ["The spectrum is that of independent particles, without local fields or spin–orbit coupling. The free electrons' damping isn't calculated, but taken as 0.1 eV. The transitions between bands are smeared by 0.1 eV, and their lifetimes, which would smooth peaks and dips, are left out.", "A reflectance is a flat surface's at normal incidence, and the colour is that of its mirror reflection in daylight. They and ε are means over polarisations. The film is free-standing and has that mean ε, and the sunlight is AM1.5G. The sphere is far smaller than the wavelength, and a value for a range is a mean over photon energy.", "r²SCAN misplaces the f levels of La, so the transitions from or to them are unreliable.", "The lowest plasmon is taken as the first energy at which ε₁ rises through zero with an ε₂ under 2, or under 5 if that zero is sharp."], "values": {"unscreened_plasma_energy_of_free_electrons_eV": 4.8, "least_unscreened_plasma_energy_over_polarisations_eV": 4.48, "polarisation_of_plasmon_and_onset": "none, as they are those of the mean ε", "lowest_plasmon_eV": null, "interband_onset_eV": null, "reflectance_percent": {"450 nm": 47, "550 nm": 58, "633 nm": 68, "650 nm": 69}, "permittivity_at_633_nm": {"ε1": -11, "ε2": 12}, "interband_ε2": {"0.5 eV": 93, "0.75 eV": 71, "1 eV": 40, "1.25 eV": 22, "1.5 eV": 19, "2 eV": 11, "3 eV": 9.2, "5 eV": 4.6}, "plasmonic_quality_−ε1/ε2_at_633_nm": 0.93, "colour_CIELAB": {"L*": 82, "a*": 4, "b*": 11, "C*": 11}, "sunlight_absorbed_by_an_opaque_piece_percent": 32, "daylight_through_a_10_nm_film_percent": 37, "width_of_hyperbolic_range_eV": 0.0, "absorption_of_a_small_sphere_in_water_um2_per_um3": {"400 to 700 nm": 25, "700 to 1350 nm": 4.1}, "mean_interband_ε2_from_800_to_2500_nm": 45}, "structure": {"cell": {"a": 4.327, "c": 26.119}, "sites": [["La", "3a", 0, 0, 0], ["Mg", "3b", 0, 0, 0.5], ["Pd", "6c", 0, 0, 0.129], ["Pd", "6c", 0, 0, 0.4015], ["Zn", "6c", 0, 0, 0.2357]], "relaxed_in": "r²SCAN", "starting_structure": "a calculated one from the Alexandria database"}, "ground_state": {"method": "r²SCAN", "program": "dft", "energy_above_hull_meV_per_atom": 63, "magnetic_order": "none"}, "notes_on_the_results": {"notes": ["The free electrons' plasma energy is 4.80 eV (4.9 across c and 4.5 along c). The mean ε₁ first rises through zero at 7.11 eV, but with an ε₂ of 3.0 that is too damped to count as a plasmon. With such a loss a zero counts only if its width is under a fifth of its energy, and this one's width is 5.18 eV. The mean ε has no plasmon up to 24 eV. By axis, the lowest plasmons are: none under 8 eV (a zero at 7.03 eV is too damped) across c and 5.63 eV (a zero at 3.48 eV is too damped) along c.", "The mean ε₂ of the transitions between bands is already over 1 at 0.3 eV, the lowest energy that is looked at, so no onset is given.", "At 633 nm, depending on the polarisation, it reflects 70% across c and 65% along c, a contrast of 5 points.", "The absorption of a small sphere of it in water has no strong, clear peak between 0.5 and 5 eV, but rises to 103 μm² per μm³ by 5 eV. The sphere's plasmon needs ε₁ near −3.5 and a small ε₂.", "From 5.63 eV to 6.29 eV, ε₁ is negative for one polarisation and positive for another, and that is the widest of several such stretches. But to count as hyperbolic it has to be larger in size than ε₂ in both, and no such range is 0.05 eV wide. Within that stretch it comes nearest at 5.80 eV, where ε is −1.1 + 3.4i across c and 0.86 + 4.1i along c."]}, "run_times": {"this_property": ["r²SCAN single point with independent-particle optics (8 atoms, 400 k-points, 134 bands, k·p interpolation between the k-points): 92 s on 4 vCPUs (Intel Xeon)."]}}